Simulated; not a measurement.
{"formula": "Ir3Pd", "space_group": "I4/mmm", "property": "Mössbauer parameters", "of": {"nucleus": "193Ir"}, "method": {"name": "r²SCAN", "program": "dft", "known_error": "These runs use's own PAW data, which differ from the ground state's."}, "notes": ["Spin–orbit coupling is left out, which can move the gradients at and beside Ir. In our tests it moved some heavy elements' by next to nothing, and Bi's in Bi₂Se₃ by over half."], "values": {"sites": {"Ir1": {"isomer_shift_mm_per_s": 0.0, "quadrupole_splitting_mm_per_s": -0.24, "Vzz_1e21_V_per_m2": -1.58, "asymmetry": 0, "Vzz_axis": "along c"}, "Ir2": {"isomer_shift_mm_per_s": 0.05, "quadrupole_splitting_mm_per_s": 0.17, "Vzz_1e21_V_per_m2": 1.11, "asymmetry": 0, "Vzz_axis": "along c"}}, "mean_isomer_shift_mm_per_s": 0.03}, "structure": {"cell": {"a": 3.845, "c": 7.74}, "sites": [["Ir", "2a", 0, 0, 0], ["Ir", "4d", 0, 0.5, 0.25], ["Pd", "2b", 0, 0, 0.5]], "relaxed_in": "r²SCAN", "starting_structure": "a calculated one from the Alexandria database"}, "ground_state": {"method": "r²SCAN", "program": "dft", "energy_above_hull_meV_per_atom": 127, "magnetic_order": "none"}, "notes_on_the_results": {"notes": ["The parameters are for atoms at rest. Velocities are for the γ ray of 73 keV. The splitting has the sign of eQVzz, for the ground level's tabulated quadrupole moment Q of +751 mb (Stone, IAEA, INDC(NDS)-0833, 2021). A site's number counts its element's sites in the structure's order.", "By Löwdin's projections in the DFT code, Ir1's d orbitals hold 7.83 electrons, and dxy + dx²−y² − (dxz + dyz)/2 − dz² is +0.08, with z along the axis of Vzz; Ir2's d orbitals hold 7.90 electrons, and dxy + dx²−y² − (dxz + dyz)/2 − dz² is −0.03, with z along the axis of Vzz. These counts move charge from anions to cations, so they compare only between sites with like neighbours, and to about 0.03 electron. A positive imbalance makes Vzz more positive, but uneven p orbitals, which aren't counted, often outweigh it.", "The isomer shift is against Ir metal, from the density at the nucleus by a straight line that is fitted to the measured shifts of 7 sites. So few sites make the known error itself unsure, and five of them are complex ions, which we calculated in salts of our own choice."]}, "run_times": {"this_property": ["r²SCAN single point with electric field gradients (4 atoms, 18,000 k-points): 59 s on 4 vCPUs (Intel Xeon).", "r²SCAN single point with electric field gradients on a coarser k-mesh as a check (4 atoms, 6,615 k-points): 34 s on 4 vCPUs (Intel Xeon).", "r²SCAN single point (4 atoms, 3,456 k-points): 28 s on 4 vCPUs (Intel Xeon).", "Together these used 8.1 vCPU-minutes."]}}